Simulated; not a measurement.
{"material": "LaScO₃/SrHfO₃ on LaScO₃(001)", "family": "junctions of perovskite oxides", "design": {"substrate": "LaScO3", "face": "001", "first": "LaScO3", "second": "SrHfO3"}, "junction": "LaScO₃/SrHfO₃ on LaScO₃(001)", "structure": "perovskite", "substrate": "LaScO₃", "face": "(001)", "method": {"program": "dft", "version": "0.2.0 for most permittivities and relaxations of superlattices", "settings": "PAW at 520 eV. Each layer is relaxed in r²SCAN as a strained bulk crystal. Its band edges are those of a dielectric-dependent hybrid, which is PBE0 with its share of exact exchange set once to the inverse of the layer's electronic permittivity in r²SCAN. r²SCAN adds the shifts from a finer k-mesh and from spin–orbit coupling. The potentials at the atoms of an r²SCAN superlattice line up the two layers, whose middles are held while the interfaces relax, and the barriers are the mean of its two interfaces'."}, "check_against_measurements": {"summary": "The barrier for holes was compared with five measured junctions (Schafranek et al., 2011; Treske et al., 2015; Baniecki et al., 2017; Kim et al., 2019; Hoffmann et al., 2026), which are too few for a verdict. Two of the five are photoemission values that their authors think 0.3 and 0.4 eV too small, and two more junctions were left out since laboratories disagree. Its mean error was 0.58 eV in a value, more than the measured values' mean size of 0.34 eV, and 0.43 eV in a change between two junctions, which beats predicting no change (0.73 eV) only through one of the five. Two barriers calculated as 1.1 eV were measured as 0.16 and 0.30 eV, and one calculated as −0.54 eV as 0.15 eV. HSE06, which hadn't been chosen beforehand, did better on the same five, with 0.37 eV in a value and 0.16 eV in a change. The barrier for electrons did worse than predicting no change, with a mean error of 1.2 eV on six junctions, whose values were derived from valence offsets and gaps, or from tunnelling fits that their authors call underestimates (Kim et al., 2017 and 2019; Cho et al., 2021). Alloys and the gaps are unchecked.", "properties": {"barrier for holes": {"bar": "missed, with too few cases, an error in a change of 0.43 eV, against a bar of 0.35 and 0.73 for predicting no change, and an error in a value of 0.58 eV, against a bar of 0.17", "least_change_taken_as_resolved": "0.75 eV"}}, "failed": {"barrier for electrons": "an error in a change of 0.83 eV, against a bar of 0.13 and 0.27 for predicting no change"}}, "warnings": "An alloy is one small ordered cell, the interfaces are undoped, and the atoms don't vibrate. Whether a layer could be grown, or would relax its strain, separate or take another structure, is untested. Each bulk layer keeps a centre of inversion, so a ferroelectric is calculated unpolarised. The superlattice's free planes can polarise. In five junctions with a titanate, barring their moves in the plane changed the r²SCAN line-up by up to 0.05 eV. Relaxed in the DFT code's r²SCAN, eleven alloys' lattice constants lay from 0.1% below to 0.8% above the interpolated ones, so an alloy's strains can be out by that much. Two B cations in equal amounts are in rock-salt order, whose gap may be far from a random alloy's. The layers share an AO plane at one interface and a BO₂ plane at the other, and the barriers are the mean of the two. Those planes leave no charge even where the cations' valences differ, so any electron gas is left out.", "definitions": "The barrier for electrons is the second layer's conduction edge less the first's, and that for holes is the first's valence edge less the second's. Of the four methods, the last is the result, and the only one that the check against measurements speaks of. The substrate only sets the lattice in the plane. Strain is positive under tension, against a lattice that in an alloy is interpolated linearly between calculated ones.", "barriers_from_the_first_layer_into_the_second_eV": {"r²SCAN": {"electrons": -0.042, "holes": 0.325}, "HSE06": {"electrons": -0.357, "holes": 0.384}, "dielectric-dependent hybrid": {"electrons": -0.218, "holes": 0.549}, "that hybrid with spin–orbit coupling": {"electrons": -0.283, "holes": 0.517}}, "calculated_alignment": "staggered (type II)", "layers": [{"material": "LaScO₃", "is_an_ordered_model_of_an_alloy": false, "strains_along_the_cell_vectors_in_the_plane_percent": [0.0, 0.0], "principal_strains_in_the_plane_percent": [0.0, 0.0], "strain_along_the_growth_percent": -0.12, "mean_bonds_A": {"Sc–O": 2.104}, "mean_B_O_B_angles_degrees": {"in the plane": 149.3, "across the plane": 147.5}, "electronic_permittivity_r2scan": 4.64, "share_of_exact_exchange": 0.216, "orbitals_of_the_edges_r2scan": {"valence": {"O 2p": 0.96, "La 5p": 0.011, "La 5d": 0.019, "La 4f": 0.006}, "conduction": {"O 2p": 0.022, "Sc 3d": 0.63, "La 5d": 0.099, "La 4f": 0.249}}, "gap_eV": {"r²SCAN": 4.437, "HSE06": 5.776, "dielectric-dependent hybrid": 6.172, "that hybrid with spin–orbit coupling": 6.168}, "structure_before_relaxing_A": {"symbols": ["O", "O", "O", "O", "O", "O", "O", "O", "O", "O", "O", "O", "Sc", "Sc", "Sc", "Sc", "La", "La", "La", "La"], "cell": [[5.733, 0.0, 0.0], [0.0, 5.733, 0.0], [0.0, 0.0, 8.107]], "positions": [[1.289925, 1.576575, -0.202692], [4.156425, 1.289925, 0.202692], [1.576575, 4.443075, -0.202692], [4.443075, 4.156425, 0.202692], [0.286626, 0.0, 2.02675], [2.579874, 2.8665, 2.02675], [1.289925, 1.576575, 4.256192], [4.156425, 1.289925, 3.850808], [1.576575, 4.443075, 4.256192], [4.443075, 4.156425, 3.850808], [-0.286626, 0.0, 6.08025], [3.153126, 2.8665, 6.08025], [0.0, 0.0, 0.0], [2.8665, 2.8665, 0.0], [0.0, 0.0, 4.0535], [2.8665, 2.8665, 4.0535], [2.8665, 0.0, 2.02675], [0.0, 2.8665, 2.02675], [2.8665, 0.0, 6.08025], [0.0, 2.8665, 6.08025]]}, "structure_after_relaxing_A": {"symbols": ["O", "O", "O", "O", "O", "O", "O", "O", "O", "O", "O", "O", "Sc", "Sc", "Sc", "Sc", "La", "La", "La", "La"], "cell": [[5.733, 0.0, 0.0], [0.0, 5.733, 0.0], [0.0, 0.0, 8.097501]], "positions": [[1.182107, 1.69116, 7.6738], [4.048607, 1.17534, 0.423701], [1.684393, 4.55766, 7.6738], [4.550893, 4.04184, 0.423701], [0.56364, 0.175148, 2.024375], [2.30286, 3.041648, 2.024375], [1.182107, 1.69116, 4.472452], [4.048607, 1.17534, 3.625049], [1.684393, 4.55766, 4.472452], [4.550893, 4.04184, 3.625049], [5.16936, -0.175148, 6.073126], [3.43014, 2.691352, 6.073126], [0.0, 0.0, -0.0], [2.8665, 2.8665, -0.0], [0.0, 0.0, 4.048751], [2.8665, 2.8665, 4.048751], [2.921745, -0.229547, 2.024375], [-0.055245, 2.636953, 2.024375], [2.811255, 0.229547, 6.073126], [0.055245, 3.096047, 6.073126]]}}, {"material": "SrHfO₃", "is_an_ordered_model_of_an_alloy": false, "strains_along_the_cell_vectors_in_the_plane_percent": [-0.81, -0.81], "principal_strains_in_the_plane_percent": [-0.81, -0.81], "strain_along_the_growth_percent": 0.47, "mean_bonds_A": {"Hf–O": 2.076}, "mean_B_O_B_angles_degrees": {"in the plane": 156.7, "across the plane": 158.6}, "electronic_permittivity_r2scan": 4.09, "share_of_exact_exchange": 0.245, "orbitals_of_the_edges_r2scan": {"valence": {"O 2p": 0.978, "Hf 5p": 0.009, "Hf 4f": 0.01}, "conduction": {"O 2p": 0.024, "Hf 5d": 0.975}}, "gap_eV": {"r²SCAN": 4.719, "HSE06": 5.802, "dielectric-dependent hybrid": 6.503, "that hybrid with spin–orbit coupling": 6.402}, "structure_before_relaxing_A": {"symbols": ["O", "O", "O", "O", "O", "O", "O", "O", "O", "O", "O", "O", "Hf", "Hf", "Hf", "Hf", "Sr", "Sr", "Sr", "Sr"], "cell": [[5.733, 0.0, 0.0], [0.0, 5.733, 0.0], [0.0, 0.0, 8.214141]], "positions": [[1.289925, 1.576575, -0.205357], [4.156425, 1.289925, 0.205357], [1.576575, 4.443075, -0.205357], [4.443075, 4.156425, 0.205357], [0.286645, 0.0, 2.053535], [2.579855, 2.8665, 2.053535], [1.289925, 1.576575, 4.312428], [4.156425, 1.289925, 3.901713], [1.576575, 4.443075, 4.312428], [4.443075, 4.156425, 3.901713], [-0.286645, 0.0, 6.160606], [3.153145, 2.8665, 6.160606], [0.0, 0.0, 0.0], [2.8665, 2.8665, 0.0], [0.0, 0.0, 4.107071], [2.8665, 2.8665, 4.107071], [2.8665, 0.0, 2.053535], [0.0, 2.8665, 2.053535], [2.8665, 0.0, 6.160606], [0.0, 2.8665, 6.160606]]}, "structure_after_relaxing_A": {"symbols": ["O", "O", "O", "O", "O", "O", "O", "O", "O", "O", "O", "O", "Hf", "Hf", "Hf", "Hf", "Sr", "Sr", "Sr", "Sr"], "cell": [[5.733, 0.0, 0.0], [0.0, 5.733, 0.0], [0.0, 0.0, 8.21245]], "positions": [[1.218641, 1.648322, 7.925944], [4.085141, 1.218178, 0.286506], [1.647859, 4.514822, 7.925944], [4.514359, 4.084678, 0.286506], [0.37911, 0.082643, 2.053112], [2.48739, 2.949143, 2.053112], [1.218641, 1.648322, 4.392731], [4.085141, 1.218178, 3.819719], [1.647859, 4.514822, 4.392731], [4.514359, 4.084678, 3.819719], [5.35389, -0.082643, 6.159337], [3.24561, 2.783857, 6.159337], [0.0, -0.0, 0.0], [2.8665, 2.8665, 0.0], [0.0, -0.0, 4.106225], [2.8665, 2.8665, 4.106225], [2.893472, -0.150246, 2.053112], [-0.026972, 2.716254, 2.053112], [2.839528, 0.150246, 6.159337], [0.026972, 3.016746, 6.159337]]}}], "superlattice": {"thicknesses_A": {"LaScO₃": 22.3, "SrHfO₃": 26.7}, "atoms_held": [1, 3, 6, 8, 11, 14, 17, 20, 23, 26, 29, 31, 34, 36, 39, 42, 45, 48, 51, 53, 56, 59, 63, 66, 70, 73, 76, 79, 82, 85, 89, 92, 95, 98, 102, 105, 108, 111, 115, 118], "structure_before_relaxing_A": {"symbols": ["O", "O", "O", "O", "O", "O", "O", "O", "O", "O", "O", "O", "O", "O", "O", "O", "O", "O", "O", "O", "O", "O", "O", "O", "O", "O", "O", "O", "O", "O", "O", "O", "O", "Sc", "Sc", "Sc", "Sc", "Sc", "Sc", "Sc", "Sc", "Sc", "Sc", "Sc", "La", "La", "La", "La", "La", "La", "La", "La", "La", "La", "La", "O", "O", "O", "O", "O", "O", "O", "O", "O", "O", "O", "O", "O", "O", "O", "O", "O", "O", "O", "O", "O", "O", "O", "O", "O", "O", "O", "O", "O", "O", "O", "O", "O", "O", "O", "O", "O", "O", "O", "Hf", "Hf", "Hf", "Hf", "Hf", "Hf", "Hf", "Hf", "Hf", "Hf", "Hf", "Hf", "Hf", "Sr", "Sr", "Sr", "Sr", "Sr", "Sr", "Sr", "Sr", "Sr", "Sr", "Sr", "Sr", "Sr"], "cell": [[5.733, 0.0, 0.0], [0.0, 5.733, 0.0], [0.0, 0.0, 48.95859]], "positions": [[1.182107, 1.69116, 48.534889], [1.182107, 1.69116, 7.6738], [1.182107, 1.69116, 15.771301], [4.048607, 1.17534, 8.521202], [4.048607, 1.17534, 16.618703], [1.684393, 4.55766, 48.534889], [1.684393, 4.55766, 7.6738], [1.684393, 4.55766, 15.771301], [4.550893, 4.04184, 8.521202], [4.550893, 4.04184, 16.618703], [0.56364, 0.175148, 2.024375], [0.56364, 0.175148, 10.121876], [0.56364, 0.175148, 18.219377], [2.30286, 3.041648, 2.024375], [2.30286, 3.041648, 10.121876], [2.30286, 3.041648, 18.219377], [1.182107, 1.69116, 4.472452], [1.182107, 1.69116, 12.569953], [1.182107, 1.69116, 20.667454], [4.048607, 1.17534, 3.625049], [4.048607, 1.17534, 11.72255], [4.048607, 1.17534, 19.820051], [1.684393, 4.55766, 4.472452], [1.684393, 4.55766, 12.569953], [1.684393, 4.55766, 20.667454], [4.550893, 4.04184, 3.625049], [4.550893, 4.04184, 11.72255], [4.550893, 4.04184, 19.820051], [5.16936, 5.557852, 6.073126], [5.16936, 5.557852, 14.170627], [3.43014, 2.691352, 6.073126], [3.43014, 2.691352, 14.170627], [3.43014, 2.691352, 22.268128], [-0.0, -0.0, -0.0], [-0.0, -0.0, 8.097501], [-0.0, -0.0, 16.195002], [2.8665, 2.8665, 8.097501], [2.8665, 2.8665, 16.195002], [-0.0, -0.0, 4.048751], [-0.0, -0.0, 12.146252], [-0.0, -0.0, 20.243753], [2.8665, 2.8665, 4.048751], [2.8665, 2.8665, 12.146252], [2.8665, 2.8665, 20.243753], [2.921745, 5.503453, 2.024375], [2.921745, 5.503453, 10.121876], [2.921745, 5.503453, 18.219377], [5.677755, 2.636953, 2.024375], [5.677755, 2.636953, 10.121876], [5.677755, 2.636953, 18.219377], [2.811255, 0.229547, 6.073126], [2.811255, 0.229547, 14.170627], [0.055245, 3.096047, 6.073126], [0.055245, 3.096047, 14.170627], [0.055245, 3.096047, 22.268128], [1.218641, 1.648322, 24.034734], [1.218641, 1.648322, 32.247184], [1.218641, 1.648322, 40.459634], [4.085141, 1.218178, 24.607746], [4.085141, 1.218178, 32.820196], [4.085141, 1.218178, 41.032646], [4.085141, 1.218178, 0.286506], [1.647859, 4.514822, 24.034734], [1.647859, 4.514822, 32.247184], [1.647859, 4.514822, 40.459634], [4.514359, 4.084678, 24.607746], [4.514359, 4.084678, 32.820196], [4.514359, 4.084678, 41.032646], [4.514359, 4.084678, 0.286506], [0.37911, 0.082643, 26.374352], [0.37911, 0.082643, 34.586802], [0.37911, 0.082643, 42.799252], [2.48739, 2.949143, 26.374352], [2.48739, 2.949143, 34.586802], [2.48739, 2.949143, 42.799252], [1.218641, 1.648322, 28.713971], [1.218641, 1.648322, 36.926421], [1.218641, 1.648322, 45.138871], [4.085141, 1.218178, 28.140959], [4.085141, 1.218178, 36.353409], [4.085141, 1.218178, 44.565859], [1.647859, 4.514822, 28.713971], [1.647859, 4.514822, 36.926421], [1.647859, 4.514822, 45.138871], [4.514359, 4.084678, 28.140959], [4.514359, 4.084678, 36.353409], [4.514359, 4.084678, 44.565859], [5.35389, 5.650357, 22.268127], [5.35389, 5.650357, 30.480577], [5.35389, 5.650357, 38.693027], [5.35389, 5.650357, 46.905477], [3.24561, 2.783857, 30.480577], [3.24561, 2.783857, 38.693027], [3.24561, 2.783857, 46.905477], [-0.0, -0.0, 24.32124], [-0.0, -0.0, 32.53369], [-0.0, -0.0, 40.74614], [2.8665, 2.8665, 24.32124], [2.8665, 2.8665, 32.53369], [2.8665, 2.8665, 40.74614], [2.8665, 2.8665, 0.0], [-0.0, -0.0, 28.427465], [-0.0, -0.0, 36.639915], [-0.0, -0.0, 44.852365], [2.8665, 2.8665, 28.427465], [2.8665, 2.8665, 36.639915], [2.8665, 2.8665, 44.852365], [2.893472, 5.582754, 26.374352], [2.893472, 5.582754, 34.586802], [2.893472, 5.582754, 42.799252], [5.706028, 2.716254, 26.374352], [5.706028, 2.716254, 34.586802], [5.706028, 2.716254, 42.799252], [2.839528, 0.150246, 22.268127], [2.839528, 0.150246, 30.480577], [2.839528, 0.150246, 38.693027], [2.839528, 0.150246, 46.905477], [0.026972, 3.016746, 30.480577], [0.026972, 3.016746, 38.693027], [0.026972, 3.016746, 46.905477]]}, "structure_after_relaxing_A": {"symbols": ["O", "O", "O", "O", "O", "O", "O", "O", "O", "O", "O", "O", "O", "O", "O", "O", "O", "O", "O", "O", "O", "O", "O", "O", "O", "O", "O", "O", "O", "O", "O", "O", "O", "Sc", "Sc", "Sc", "Sc", "Sc", "Sc", "Sc", "Sc", "Sc", "Sc", "Sc", "La", "La", "La", "La", "La", "La", "La", "La", "La", "La", "La", "O", "O", "O", "O", "O", "O", "O", "O", "O", "O", "O", "O", "O", "O", "O", "O", "O", "O", "O", "O", "O", "O", "O", "O", "O", "O", "O", "O", "O", "O", "O", "O", "O", "O", "O", "O", "O", "O", "O", "Hf", "Hf", "Hf", "Hf", "Hf", "Hf", "Hf", "Hf", "Hf", "Hf", "Hf", "Hf", "Hf", "Sr", "Sr", "Sr", "Sr", "Sr", "Sr", "Sr", "Sr", "Sr", "Sr", "Sr", "Sr", "Sr"], "cell": [[5.733, 0.0, 0.0], [0.0, 5.733, 0.0], [0.0, 0.0, 48.95859]], "positions": [[1.178756, 1.709922, 48.677836], [1.182107, 1.69116, 7.6738], [1.179383, 1.693576, 15.766529], [4.048607, 1.17534, 8.521202], [4.043465, 1.174996, 16.617734], [1.713412, 4.561031, 48.677922], [1.684393, 4.55766, 7.6738], [1.682693, 4.560493, 15.770916], [4.550893, 4.04184, 8.521202], [4.547645, 4.047098, 16.626641], [0.538889, 0.163235, 2.03481], [0.56364, 0.175148, 10.121876], [0.557094, 0.182191, 18.215746], [2.334801, 3.009929, 2.020752], [2.30286, 3.041648, 10.121876], [2.309666, 3.033571, 18.211148], [1.179092, 1.694127, 4.464488], [1.182107, 1.69116, 12.569953], [1.137382, 1.717257, 20.62294], [4.044333, 1.172848, 3.63037], [4.048607, 1.17534, 11.72255], [4.047355, 1.192376, 19.821377], [1.692605, 4.560189, 4.457713], [1.684393, 4.55766, 12.569953], [1.60962, 4.498318, 20.608274], [4.553461, 4.032681, 3.631414], [4.550893, 4.04184, 11.72255], [4.527952, 4.049287, 19.866469], [5.168948, 5.553786, 6.074355], [5.16936, 5.557852, 14.170627], [3.429679, 2.68972, 6.074529], [3.43014, 2.691352, 14.170627], [3.378833, 2.774143, 22.308954], [0.020955, -0.008656, -0.037395], [0.0, 0.0, 8.097501], [-0.003574, 0.005146, 16.195955], [2.8665, 2.8665, 8.097501], [2.865153, 2.868025, 16.196141], [-0.007257, -0.005939, 4.046011], [0.0, 0.0, 12.146252], [0.004474, 0.006739, 20.234831], [2.876039, 2.867039, 4.061523], [2.8665, 2.8665, 12.146252], [2.834506, 2.861044, 20.234284], [2.897059, 5.52257, 2.025744], [2.921745, 5.503453, 10.121876], [2.914784, 5.50966, 18.22677], [5.681716, 2.625607, 2.022924], [5.677755, 2.636953, 10.121876], [5.672451, 2.648472, 18.234183], [2.811255, 0.226593, 6.074239], [2.811255, 0.229547, 14.170627], [0.056364, 3.093297, 6.073258], [0.055245, 3.096047, 14.170627], [0.036086, 3.100846, 22.175105], [1.18109, 1.694319, 23.95138], [1.218641, 1.648322, 32.247184], [1.219057, 1.645213, 40.454046], [4.074618, 1.228721, 24.662193], [4.085141, 1.218178, 32.820196], [4.083595, 1.21691, 41.030854], [4.067125, 1.227881, 0.428264], [1.617362, 4.503726, 23.984985], [1.647859, 4.514822, 32.247184], [1.645979, 4.51151, 40.455573], [4.507997, 4.095736, 24.646585], [4.514359, 4.084678, 32.820196], [4.511798, 4.082592, 41.031722], [4.503784, 4.066593, 0.426868], [0.405327, 0.105971, 26.372768], [0.37911, 0.082643, 34.586802], [0.381041, 0.083324, 42.797892], [2.466767, 2.957021, 26.373384], [2.48739, 2.949143, 34.586802], [2.479527, 2.945148, 42.796062], [1.221266, 1.652647, 28.723738], [1.218641, 1.648322, 36.926421], [1.222063, 1.644828, 45.145979], [4.093251, 1.232764, 28.137347], [4.085141, 1.218178, 36.353409], [4.085019, 1.222648, 44.550645], [1.645604, 4.518896, 28.717215], [1.647859, 4.514822, 36.926421], [1.643254, 4.506021, 45.140794], [4.504506, 4.101733, 28.13138], [4.514359, 4.084678, 36.353409], [4.504313, 4.085997, 44.547844], [5.284967, 5.583795, 22.311125], [5.353567, 5.651917, 30.478604], [5.35389, 5.650357, 38.693027], [5.32318, 5.622087, 46.891961], [3.247207, 2.78789, 30.479081], [3.24561, 2.783857, 38.693027], [3.270767, 2.766509, 46.905662], [-0.021988, 0.022819, 24.316933], [0.0, 0.0, 32.53369], [0.000204, -0.001848, 40.75169], [2.875947, 2.878066, 24.317415], [2.8665, 2.8665, 32.53369], [2.864917, 2.864582, 40.742699], [2.838648, 2.862701, -0.039287], [0.003796, 0.006407, 28.426429], [0.0, 0.0, 36.639915], [-0.009717, 0.000205, 44.868209], [2.862818, 2.869716, 28.42747], [2.8665, 2.8665, 36.639915], [2.865621, 2.864357, 44.835914], [2.89808, 5.577267, 26.397649], [2.893472, 5.582754, 34.586802], [2.890531, 5.580135, 42.79585], [5.697761, 2.721245, 26.387352], [5.706028, 2.716254, 34.586802], [5.701686, 2.711, 42.797022], [2.812791, 0.185433, 22.201652], [2.840068, 0.153006, 30.486837], [2.839528, 0.150246, 38.693027], [2.832418, 0.151043, 46.886179], [0.026708, 3.021014, 30.487478], [0.026972, 3.016746, 38.693027], [0.033319, 3.038986, 46.892005]]}}, "run_times": ["r²SCAN relaxation of a strained layer in the DFT code, 4 runs (20 atoms): 38 to 63 s each on 16 vCPUs (AMD EPYC, Intel Xeon).", "r²SCAN bands and permittivity of a strained layer in the DFT code, 2 runs (20 atoms): 61 to 127 s each on 16 vCPUs (AMD EPYC).", "r²SCAN, HSE06, dielectric-dependent hybrid and spin–orbit levels of a strained layer in the DFT code, 2 runs (20 atoms): 123 to 133 s each on 16 vCPUs (AMD EPYC).", "r²SCAN relaxation of the superlattice (120 atoms): 203 s on 16 vCPUs (AMD EPYC)."]}